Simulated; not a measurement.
{"formula": "KPbMnCl5", "space_group": "C2/c", "property": "relaxed structure and formation energy", "method": {"name": "r²SCAN+U+rVV10 (U = 1.7 eV on Mn)", "program": "dft", "known_error": "On oxides and halides with a U in our tests, it missed measured formation enthalpies by 0.03 eV per atom and volumes by 2% on average. Its competing phases and elements may have used any of our builds. Put on one zero, their energies agreed within 0.13 meV per atom in nine of ten, but about one magnetic run in fifty ended in another state."}, "notes": ["A learned potential took the relaxation's first steps, and DFT finished it. No distortion of lower symmetry was looked for, except any that an order of spins or orbitals brings, so the crystal may be unstable against one.", "The values with spin–orbit coupling rest on a further run, with no atom moved and the spins started along c. All the others leave it out. In our tests on four compounds of Pb, formation energies lay 0.12 eV per atom below measured enthalpies on average without the coupling, and 0.03 below with it.", "The hull is built from a list of measured and predicted phases of these elements, in the same method. Most of those were relaxed by a learned potential and then loosely by DFT, which in a few left the potential's cell as it was.", "The energies of the metals with a U, and of O₂, F₂ and Cl₂, each have a shift that is fitted to measured formation enthalpies.", "A label such as Cl1 counts that element's sites, in the structure's order.", "The formation energy is relative to bcc K, fcc Pb, Mn's fitted energy and Cl₂'s fitted energy.", "Our list of phases has no other structure of this formula, so none was compared.", "In our tests on five chlorides and bromides, the gap in r²SCAN with a U was up to 1.5 eV too narrow.", "With spin–orbit coupling a gap in r²SCAN+U+rVV10 is usually too narrow, so it needn't be nearer the real one than the gap without.", "r²SCAN+U+rVV10 can choose the wrong magnetic order, or give one to a crystal that really has none."], "values": {"formation_energy_eV_per_atom": -1.634, "energy_above_hull_meV_per_atom": 87, "band_gap_eV": 4.16, "gap_is_direct": false, "least_direct_gap_eV": 4.22, "density_g_per_cm3": 3.22, "volume_Å3_per_atom": 30.84, "magnetic_order": "antiferromagnetic", "kind_of_order_is_decided_in_this_method": true, "net_moment_μB_per_formula_unit": 0.0, "formation_energy_with_spin_orbit_eV_per_atom": -1.594, "band_gap_with_spin_orbit_eV": 3.47, "dimensions_of_bonding": 3, "is_polar": false, "nearest_neighbours_Å": {"Mn–Cl": 2.36, "Pb–Cl": 2.79, "K–Cl": 3.04}, "neighbours": {"K": "9 Cl (5 at 3.04 to 3.21 and 4 at 3.89 to 3.95 Å)", "Pb": "6 Cl (2 at 2.79, 2 at 2.91 and 2 at 2.94 Å) [PbCl₆ octahedron, angles 81 to 99°]", "Mn": "4 Cl (2 at 2.36 and 2 at 2.39 Å) [MnCl₄ tetrahedron, angles 104 to 116°]", "Cl1": "2 Pb at 2.79 Å and 1 K at 3.04 Å", "Cl2": "1 Mn at 2.36 Å, 1 Pb at 2.91 Å and 1 K at 3.10 Å", "Cl3": "1 Mn at 2.39 Å, 1 Pb at 2.94 Å and 2 K at 3.21 and 3.89 Å"}, "lowest_mixture_of_other_formulas": [{"formula": "KMnCl3", "space_group": "Pnma", "share_of_atoms": 0.625, "formation_energy_eV_per_atom": -1.919, "structure_is_from": "the Materials Project"}, {"formula": "PbCl2", "space_group": "Pnma", "share_of_atoms": 0.375, "formation_energy_eV_per_atom": -1.389, "structure_is_from": "the Materials Project"}], "energy_above_that_mixture_meV_per_atom": 87}, "structure": {"cell": {"a": 8.909, "b": 12.293, "c": 9.737, "beta": 112.25}, "sites": [["K", "4e", 0, 0.3575, 0.25], ["Pb", "4a", 0, 0, 0], ["Mn", "4e", 0, 0.6831, 0.25], ["Cl", "4e", 0, 0.1102, 0.25], ["Cl", "8f", 0.1368, 0.2064, 0.6364], ["Cl", "8f", 0.1657, 0.4327, 0.9455]], "relaxed_in": "r²SCAN+U+rVV10 (U = 1.7 eV on Mn)", "before_relaxation": {"source": "a calculated one from the Alexandria database", "space_group": "C2/c", "cell": {"a": 9.182, "b": 12.369, "c": 10.202, "beta": 113.08}, "sites": [["K", "4e", 0, 0.3492, 0.25], ["Pb", "4a", 0, 0, 0], ["Mn", "4e", 0, 0.6827, 0.25], ["Cl", "4e", 0, 0.0997, 0.25], ["Cl", "8f", 0.1278, 0.2086, 0.637], ["Cl", "8f", 0.1667, 0.4353, 0.9291]]}}, "notes_on_the_results": {"notes": ["The lowest orders that were compared lie within 1 meV per magnetic atom of each other, so in this method the crystal would order only below about 10 K, if at all, unless other pairs of spins couple more strongly.", "Through its 6 Cl, Pb shares corners with 2 Pb (Pb–Cl–Pb 122°) and 4 Mn. Through its 4 Cl, Mn shares corners with 4 Pb. That count leaves out K.", "Occupations of the d shells' natural orbitals, out of 1 for each spin, with U = 1.7 eV on Mn: Mn, majority 1.00 × 2, 0.99 × 3 and minority 0.08, 0.07 × 2, 0.04, 0.03.", "The band gap is indirect, from the zone-boundary point k = (0, 1, 0) to Γ. The least direct gap lies at Γ. Here k is in the reciprocal axes of the conventional cell."]}, "run_times": {"relaxation_and_ground_state": ["The learned potential PET-OMat, first guess at the structure, which DFT may not use (16 atoms): 10 s on 4 vCPUs (AMD EPYC).", "r²SCAN+U+rVV10 single point, 16 runs (spin-polarised): from 6 s (16 atoms, 24 k-points, light settings) to 32 s (32 atoms, 18 k-points, light settings) on 16 vCPUs (Intel Xeon), summing to 4.4 min.", "r²SCAN+U+rVV10 relaxation (16 atoms, 3×3×3 k-mesh, spin-polarised, 6 steps): 24 s on 16 vCPUs (Intel Xeon).", "r²SCAN+U+rVV10 single point with band energies, 3 runs (16 atoms, spin-polarised): from 16 s (16 k-points, bands at 12 k-points) to 71 s (84 k-points, bands at 56 k-points) on 16 vCPUs (Intel Xeon), summing to 2.1 min.", "r²SCAN+U+rVV10+SOC single point with band energies, 2 runs (16 atoms, 16 k-points): 31 s (bands at 12 k-points) and 80 s (with a search for the band edges over many further k-points) on 16 vCPUs (Intel Xeon).", "Together these used 2.3 vCPU-hours."]}}